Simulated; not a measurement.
{"formula": "Na2Te", "space_group": "Fm-3m", "property": "the gap and the moments in a hybrid functional", "method": {"name": "a hybrid functional, starting from the crystal as relaxed in r²SCAN+rVV10", "program": "dft", "settings": {"hybrid": "PBE0"}, "run_in": "PBE0", "as_run": ["The DFT code calculated the crystal as relaxed in r²SCAN+rVV10, with no atom moved, in PBE0, which has 25% exact exchange at every range, with the rest of exchange and correlation from PBE."], "in_general": "Bands and any moments are made self-consistent in the hybrid from the ground state's magnetic order, with atoms held and without spin–orbit coupling. The less a crystal screens, the more exact exchange it needs. In our tests against 125 nonmagnetic solids' measured gaps, HSE06 was mostly nearer where PBE0 gave under 5 eV, which averaged 0.5 too wide. PBE0 was nearer above. Beyond 6.5 eV both fell short. The DFT code gives the levels and the moments, and our own scripts find the band edges among them.", "caveats": ["Spin–orbit coupling, which is left out, may narrow this gap. In our tests on 257 tellurides, pooled over methods from PBE and r²SCAN to hybrids and G₀W₀, it took 0.2 eV off the gap in the median, and up to 0.6."]}, "notes": ["The DFT code calculated the crystal as relaxed in r²SCAN+rVV10, with no atom moved, in PBE0, which has 25% exact exchange at every range, with the rest of exchange and correlation from PBE."], "structure": {"cell": {"a": 7.239}, "sites": [["Na", "8c", 0.25, 0.25, 0.25], ["Te", "4a", 0, 0, 0]], "relaxed_in": "r²SCAN+rVV10", "starting_structure": "a measured one from the Crystallography Open Database"}, "values": {"band_gap_by_PBE0_in_eV": 3.57}, "notes_on_the_results": {"notes": ["Band gap (PBE0): 3.57 eV, direct, at Γ. Spin–orbit coupling, which is left out, may narrow this gap. In our tests on 257 tellurides, pooled over methods from PBE and r²SCAN to hybrids and G₀W₀, it took 0.2 eV off the gap in the median, and up to 0.6. r²SCAN+rVV10's own gap is 2.64 eV, and direct."]}, "run_times": {"this_calculation": ["PBE0 single point with band energies (3 atoms, 5×5×5 k-mesh, bands at 2 k-points): 5 s on 16 vCPUs (AMD EPYC)."]}}